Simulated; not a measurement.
{"formula": "RbCl", "space_group": "Pm-3m", "property": "relaxed structure and formation energy", "method": {"name": "r²SCAN+rVV10", "program": "dft", "known_error": "On compounds with a large volume per atom in our tests, it missed measured formation enthalpies by 0.06 eV per atom and volumes by 1.7% on average. Its competing phases and elements may have used one too. Put on one zero, their energies agreed within 0.13 meV per atom in nine of ten, but about one magnetic run in fifty ended in another state."}, "notes": ["A learned potential took the relaxation's first steps, and DFT finished it. No distortion of lower symmetry was looked for, except any that an order of spins or orbitals brings, so the crystal may be unstable against one.", "The hull is built from a list of measured and predicted phases of these elements, in the same method. Most of those were relaxed by a learned potential and then loosely by DFT, which in a few left the potential's cell as it was.", "The formation energy is relative to bcc Rb and Cl₂ molecules.", "The gap of a halide in r²SCAN+rVV10 is typically 25 to 35% too narrow, by our tests."], "values": {"formation_energy_eV_per_atom": -2.282, "energy_above_hull_meV_per_atom": 0, "cohesive_energy_eV_per_atom": 3.35, "band_gap_eV": 5.86, "gap_is_direct": false, "least_direct_gap_eV": 5.94, "density_g_per_cm3": 3.42, "volume_Å3_per_atom": 29.34, "magnetic_order": "none", "dimensions_of_bonding": 3, "is_polar": false, "nearest_neighbours_Å": {"Rb–Cl": 3.37}, "neighbours": {"Rb": "8 Cl at 3.37 Å [RbCl₈ cube]", "Cl": "8 Rb at 3.37 Å"}, "shortest_distances_of_other_pairs_Å": {"Rb–Rb": 3.89}, "lowest_mixture_of_other_formulas": [{"formula": "Rb6Cl5", "space_group": "C2/m", "share_of_atoms": 0.846, "formation_energy_eV_per_atom": -2.038, "structure_is_from": "Alexandria"}, {"formula": "RbCl3", "space_group": "Pnma", "share_of_atoms": 0.154, "formation_energy_eV_per_atom": -1.3, "structure_is_by_analogy": true}], "energy_above_that_mixture_meV_per_atom": -357}, "measured": ["The measured bulk modulus is 19.9 GPa, extrapolated to zero pressure, where this structure is unstable, at 300 K, by x-ray diffraction under compression, on a polycrystal (Farla et al., Journal of Applied Physics, 2025).", "Measured on RbCl (Fm-3m): band gap 8.5 eV.", "Measured on RbCl (NaCl type, Fm-3m): band gap 8.2 eV.", "Measured on RbCl (Fm-3m): band gap 8.29 eV.", "Measured on RbCl (rocksalt, Fm-3m): band gap 8.2 eV (80 K, direct, Γ15(3/2)-Γ1 interband threshold, optical absorption).", "Measured on RbCl (Fm-3m): cohesive energy 152.4 kcal/mol, or 3.304 eV per atom.", "Measured on RbCl (Fm-3m): cohesive energy 639 kJ/mol (heats of formation).", "Measured on RbCl (Fm-3m): density 2.799 g/cm³ (298 K).", "Measured on RbCl (rock salt, Fm-3m): density 2.818 g/cm³ (298 K, X-ray density).", "Measured on RbCl (Fm-3m): density 2.8097 g/cm³ (single crystal, 259 K).", "Measured on RbCl (Fm-3m): formation enthalpy -430.8 kJ/mol (298 K).", "Measured on RbCl (Fm-3m): formation enthalpy -103.4 kcal/mol (298 K).", "Measured on RbCl (rock-salt, Fm-3m): formation enthalpy -430.4 kJ/mol (298 K).", "Measured on RbCl (Fm-3m): volume 35.60 Å³/atom (diffraction).", "Measured on RbCl (Fm-3m): volume 35.63 Å³/atom (diffraction)."], "structure": {"cell": {"a": 3.886}, "sites": [["Rb", "1a", 0, 0, 0], ["Cl", "1b", 0.5, 0.5, 0.5]], "relaxed_in": "r²SCAN+rVV10", "before_relaxation": {"source": "a calculated one from the Materials Project", "space_group": "Pm-3m", "cell": {"a": 3.936}, "sites": [["Rb", "1a", 0, 0, 0], ["Cl", "1b", 0.5, 0.5, 0.5]]}}, "notes_on_the_results": {"notes": ["Another structure of this formula, a measured one (COD 9009736) in space group Fm-3m, lies 5 meV per atom above the crystal, which counts as a tie, and its volume is about 21% larger.", "The relaxed crystal is itself among the listed phases, one from the Materials Project, and the Materials Project or the COD lists a sample in its space group.", "No moments survive from a start with parallel spins.", "The band gap is indirect, from M to Γ. The least direct gap lies at Γ."]}, "run_times": {"relaxation_and_ground_state": ["r²SCAN+rVV10 single point, 2 runs (2 atoms): 5 s (686 k-points) and 6 s (128 k-points, spin-polarised) on 4 vCPUs (AMD EPYC).", "r²SCAN+rVV10 relaxation (2 atoms, 128 k-points, 4 steps): 5 s on 4 vCPUs (Intel Xeon).", "r²SCAN+rVV10 single point with band energies, 2 runs (2 atoms, 256 k-points): 5 s (bands at 45 k-points) and 5 s (bands at 6 k-points) on 4 vCPUs.", "Together these used 1.7 vCPU-minutes."]}}